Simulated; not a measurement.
{"defect": "Si in place of Al", "place": "0.3 Å into the amorphous Al₂O₃ from interface 2, amorphous InGa₃Zn₂O₈ over amorphous Al₂O₃", "stack": "amorphous Al₂O₃ on amorphous InGa₃Zn₂O₈", "series": ["Si on the Al site of amorphous Al₂O₃ in a stack of amorphous Al₂O₃ on amorphous InGa₃Zn₂O₈, by its depth at interface 2, amorphous InGa₃Zn₂O₈ over amorphous Al₂O₃"], "model": "The clean cell has 270 atoms and is 11.0 × 11.0 Å in the plane. It repeats 14 Å of amorphous InGa₃Zn₂O₈ and 11 Å of amorphous Al₂O₃, with no vacuum. The periodic stack has 14 Å of amorphous InGa₃Zn₂O₈ and 11 Å of amorphous Al₂O₃, with two abrupt interfaces and no hydrogen. Both glasses were melted and quenched together, with walls to keep their cations from mixing, on the learned potential NEP89, and then annealed on the learned potential PET-MAD, while a restraint kept the layers from polarising along the normal. This one was chosen from 8 that r²SCAN relaxed, by their energies, gaps, built-in fields and odd coordinations. It was quenched as InGaZnO₄, and Ga then replaced half of the In, evenly in depth and on the sites with fewer neighbours. r²SCAN aged it by keeping whichever of 1022 local disturbances lowered it, and relaxed its atoms and its period at a fixed area. The glass rearranged on that replacement, with atoms moving by up to 2.2 Å, so a site may have other neighbours than in the InGaZnO₄ stack. It is one model of many possible local structures.", "method": "Plane-wave PAW DFT in our DFT code, with waves that fade out about a cutoff of 510 eV and end at 561, the one k-point (¼, ¼, ¼) and 0.01 eV of Gaussian smearing. The meta-GGA r²SCAN and the screened hybrid HSE06 each relaxed all the atoms, at a fixed lattice. The learned potential PET-MAD, which knows no charge, relaxed 48 starts near this site and proposed 14 forms. Rough neutral single points, and then the relaxed states' orbitals, suggested which charges could be stable with the Fermi level between about 0.0 and 4.5 eV on HSE06's scale below. No charge past ±4 was tried, nor past ±2 in a cell that differs from the clean one only by an O atom or an added H. r²SCAN relaxed the likeliest forms, and some that were built by rule, with the charge +1 or 0. In each charge that it held, it also relaxed any new form among the lowest two that another learned potential found from those forms and 32 or more distortions. That search had two rounds, whose starts and forms are counted together, repeats included. The second had more and other distortions, and handed up to twice as many forms to r²SCAN. HSE06 relaxed the lowest of them and further starts, with the charge +1 or 0. Each charge's lowest state was then solved again, in every functional, with a free spin and a search for lower electronic states. A charge counts only if it stays at the defect. Its periodic images are removed by this study's own solution of Komsa and Pasquarello's model, with a Gaussian charge and a fitted dipole between layers of calculated permittivity, lined up at the far atoms. As a check, HSE06 relaxed each state again in a cell of twice the area, without that search. A layer's band edges are calculated apart, in the same functional on a k-mesh, and lined up by the potential at its inner atoms. They are the bulk material's, and lack a thin layer's confinement, though a monolayer's are those of the lone sheet. A crystal's have r²SCAN's shift from spin–orbit coupling, which nothing else has, and a glass's lie in the tails of its bands. No energy has vibrations or temperature.", "known_errors": "Against 10 measured levels of dangling bonds at Si and SiC under SiO₂, HSE06 was 0.58 eV off on average (28% of the gap). That failed our check, as it did no better between like cases than predicting no change. On Si its +1/0 levels were on average 0.31 eV too low (28%), and its 0/−1 levels 0.13 eV too high (12%). On SiC those of a C adatom over a second-layer C, which may not be the measured centre, were 2.01 eV too high (62%). Against 46 measured levels of main-group defects in bulk crystals, placed in the middle of such stacks' channels, HSE06 gave a value for 43, and was 0.13 eV off on average (7% of the gap). That missed our marks, but beat predicting no change between like cases. Against 24 measured levels of transition metals placed likewise, HSE06 was 0.18 eV off on average (13% of the gap). That passed our check. Against 9 measured levels in insulators, which are less surely assigned, HSE06 gave a value for 7, and was 0.54 eV off on average (8% of the insulator's calculated gap), mostly too low. That missed our marks, but beat predicting no change between like cases. Against 36 measured valence offsets at insulators, HSE06 was 0.73 eV off on average (36% of their size), mostly too low. That missed our marks, but beat predicting no change between like cases. HSE06's isotropic hyperfine couplings were a median of 22% from 9 measured ones. That missed our marks, but beat predicting no change between like cases. A 4×4 k-mesh moved r²SCAN's formation energies of seven defects by up to 0.03 eV (about 1%) in a stack on Si that is 12 Å wide, and a Si vacancy's by 0.18 eV (about 5%) in one of 11 Å. The search for forms had one round unless the method says two, and it can miss a lower one, above all in a glass. After one round, a harder search put some charge over 0.1 eV lower in r²SCAN in 18 of 70 random defects, by 0.55 eV on average (19% of those formation energies) and up to 1.3. After two, a third round did so in 8 of 50 others, by 0.47 eV on average (23% of those formation energies) and up to 1.0. A state with fewer than two unpaired electrons had our DFT code's light search for lower electronic states, and its standard one lowered none of 180 such states. In 139 defects, VASP's r²SCAN levels on the same structures differed by 0.02 eV on average (0.8% of the first layer's HSE06 gap).", "notes": ["None of the other charges that were tried gave HSE06 a deep level in that range. This cell can't show a shallow level.", "The defect may have further levels in its own layer's wider gap, since a charge whose orbital lies in the bands of amorphous InGa₃Zn₂O₈ can't be kept on it here.", "In HSE06 the valence band of amorphous Al₂O₃ reaches into the gap of amorphous InGa₃Zn₂O₈, to 0.37 eV, so a level or a Fermi level under that lies in that band."], "conventions": "Edges, levels and orbitals count from each functional's own valence edge of amorphous InGa₃Zn₂O₈, where that layer comes nearest to the defect. A formation energy has the Fermi level there, and exchanges atoms with Si and fcc Al. A solid element has its r²SCAN structure, a dense k-mesh, and no spin unless it's Cr, Mn, Fe, Co or Ni. A hybrid's energy for a metal is a doubtful zero, as the program often warned there of an unstable state, and its search lowered Co and Ni by 0.1 to 0.3 eV an atom. Atoms keep their numbers in the clean stack. The near atoms' places count from the defect's centre, with z across the layers. Each is at its periodic image nearest that, so a bond may cross the cell's edge. An IAO charge is an atom's charge in our DFT code's intrinsic atomic orbitals.", "the_site_in_the_clean_stack_in_HSE06": {"atoms": [{"atom": "Al181", "bonds_angstrom": ["O 1.761", "O 1.762", "O 1.780", "O 1.795"], "bond_angles_degrees": [100.3, 102.0, 104.8, 108.5, 113.7, 128.0], "iao_charge": 1.33}]}, "band_edges_eV": {"HSE06": {"amorphous InGa₃Zn₂O₈": {"valence": 0.0, "conduction": 2.86}, "amorphous Al₂O₃": {"valence": 0.37, "conduction": 5.81}}, "HISS": {"amorphous InGa₃Zn₂O₈": {"valence": 0.0, "conduction": 3.81}, "amorphous Al₂O₃": {"valence": 0.33, "conduction": 6.84}}, "TASK": {"amorphous InGa₃Zn₂O₈": {"valence": 0.0, "conduction": 2.71}, "amorphous Al₂O₃": {"valence": 0.26, "conduction": 6.38}}, "r²SCAN": {"amorphous InGa₃Zn₂O₈": {"valence": 0.0, "conduction": 1.71}, "amorphous Al₂O₃": {"valence": 0.33, "conduction": 4.71}}}, "lowest held charges as the Fermi level rises through the gap of amorphous InGa₃Zn₂O₈": {"HSE06": ["+1"], "HISS": ["+1"], "TASK": ["+1"], "r²SCAN": ["+1"]}, "charge_states": [{"charge": "+1", "formation_energy_eV": {"HSE06": -2.47, "HISS": -3.04, "r²SCAN": -1.47}, "in_HSE06": {"net_spin_moment_mu_B": 0, "atoms": [{"atom": "Si271", "bonds_angstrom": {"O114": 1.6, "O135": 1.605, "O208": 1.681, "O194": 1.686}, "bond_angles_degrees": [103.5, 106.4, 107.6, 107.6, 112.6, 119.4], "iao_charge": 1.77}, {"atom": "Ga32", "bonds_angstrom": {"O256": 1.866, "O80": 1.866, "O257": 1.867, "O209": 1.877}, "bond_angles_degrees": [81.2, 98.5, 105.1, 114.4, 116.1, 139.9], "iao_charge": 1.14, "iao_charge_in_the_clean_stack": 1.13}, {"atom": "O135", "bonds_angstrom": {"Si271": 1.605, "Ga5": 1.963}, "bond_angles_degrees": [138.3], "iao_charge": -0.87, "iao_charge_in_the_clean_stack": -0.84}, {"atom": "Zn46", "bonds_angstrom": {"O92": 1.963, "O65": 1.977, "O77": 1.996, "O128": 2.076}, "bond_angles_degrees": [80.0, 87.9, 104.2, 114.4, 117.2, 152.9], "iao_charge": 1.54, "iao_charge_in_the_clean_stack": 1.54}, {"atom": "O114", "bonds_angstrom": {"Si271": 1.6, "Ga28": 1.851}, "bond_angles_degrees": [136.8], "iao_charge": -0.88, "iao_charge_in_the_clean_stack": -0.95}, {"atom": "O82", "bonds_angstrom": {"Al172": 1.879, "Al153": 1.909, "Al176": 2.122, "Al171": 2.144}, "bond_angles_degrees": [87.6, 90.0, 93.0, 96.9, 97.1, 173.0], "iao_charge": -0.87, "iao_charge_in_the_clean_stack": -0.87}, {"atom": "Al149", "bonds_angstrom": {"O105": 1.738, "O134": 1.759, "O204": 1.759, "O130": 1.791}, "bond_angles_degrees": [92.7, 93.3, 114.4, 116.4, 116.9, 118.4], "iao_charge": 1.3, "iao_charge_in_the_clean_stack": 1.29}], "new_bonds_angstrom": {"Zn46–O128": 2.08, "Zn49–O88": 2.21, "O82–Al176": 2.12, "O114–Si271": 1.6, "O135–Si271": 1.61, "O194–Si271": 1.69, "O208–Si271": 1.68}, "broken_bonds_angstrom": {"Ga32–O135": 2.75, "Zn46–O114": 2.92, "O82–Al149": 2.6}, "largest_move_of_a_host_atom_angstrom": {"within 5 Å": 0.87, "beyond": 0.28}, "included_correction_for_periodic_images_eV": 0.04, "near_atoms_angstrom": {"Si271": [0.0, 0.0, 0.0], "O114": [1.1, 1.01, 0.56], "O135": [-0.78, -0.96, 1.02], "O208": [-1.17, 0.91, -0.79], "O194": [0.87, -0.99, -1.05], "O73": [-1.69, -1.78, -1.5], "Al160": [-0.12, -2.39, -1.62], "Al166": [-2.46, -0.26, -1.51], "Al177": [2.6, -0.65, -1.53], "Ga28": [2.83, 0.89, 1.23], "Al185": [-1.24, 2.63, -1.45], "Ga5": [-1.15, -2.87, 1.25], "O236": [-0.42, 0.43, -3.34], "O267": [2.44, 0.92, -2.32], "O89": [-0.03, -3.53, -0.22], "O67": [0.51, -0.13, 3.53], "Al158": [0.94, 1.43, -3.15], "O209": [-3.78, -0.06, -0.35], "Ga32": [-3.51, -0.79, 1.36], "O77": [2.24, 2.41, 2.39], "O256": [-2.81, -0.31, 3.03], "O65": [-0.35, 3.34, 2.48], "O257": [-3.01, -2.59, 1.36], "Zn46": [1.24, 3.81, 1.39], "O92": [0.83, 4.86, -0.22], "O80": [-5.34, -0.45, 1.48], "O128": [2.22, -5.42, 1.86], "Al176": [-5.48, -3.79, -6.81], "Al171": [3.15, -4.56, -8.63], "Al153": [-4.16, -3.01, -9.14], "O82": [5.15, -3.85, -8.89], "O134": [2.82, -4.11, -10.43], "Al172": [-5.26, 5.38, -9.18], "Al149": [4.32, -4.08, -11.34], "O105": [4.87, -2.48, -11.76], "O204": [-5.44, -5.26, -10.95], "O130": [4.23, -4.58, 12.29]}}, "change of HSE06's formation energy in a cell of twice the area, eV": 0.01, "higher_forms_without_the_electronic_search": {"r²SCAN": [{"eV_higher": 0.03, "net_spin_moment_mu_B": 0, "new_bonds_angstrom": {"Zn46–O128": 2.08, "O114–Si271": 1.6, "O135–Si271": 1.61, "O194–Si271": 1.69, "O208–Si271": 1.68}, "broken_bonds_angstrom": {"Ga32–O135": 2.73, "Zn46–O114": 2.9}}, {"eV_higher": 0.41, "net_spin_moment_mu_B": 0, "new_bonds_angstrom": {"Zn46–O128": 2.09, "O82–Al176": 2.12, "O114–Si271": 1.6, "O135–Si271": 1.6, "Al160–O236": 1.86, "O194–Si271": 1.69, "O208–Si271": 1.7}, "broken_bonds_angstrom": {"Ga32–O135": 2.66, "Zn46–O114": 2.89, "O82–Al149": 2.61, "O89–Al160": 2.96}}, {"eV_higher": 0.45, "net_spin_moment_mu_B": 0, "new_bonds_angstrom": {"Zn46–O128": 2.07, "O82–Al176": 2.09, "O114–Si271": 1.61, "O123–Al166": 1.84, "O135–Si271": 1.63, "O194–Si271": 1.72, "O208–Si271": 1.59}, "broken_bonds_angstrom": {"Ga32–O135": 2.56, "Zn46–O114": 3.04, "O82–Al149": 2.6, "O123–Al142": 2.59, "Al166–O208": 3.34}}]}}], "to_add_to_HSE06's_formation_energies_eV": {"with Al from amorphous Al₂O₃ that is in equilibrium with the element O": -7.49}, "charges_tried_and_not_held": {"HSE06": {"0": "an electron lay in the stack's own empty states, wholly or in part"}, "r²SCAN": {"0": "an electron lay in the stack's own empty states, wholly or in part"}}, "agreement_of_the_functionals": {"formation_energies_of_one_sign": "1 of 1"}, "run_times": ["r²SCAN relaxation in our DFT code (270 atoms): 85 s on 16 vCPUs (AMD EPYC).", "search of the defect's forms with the learned potential PET-MAD, 2 runs (270 atoms): 265 to 429 s each on 16 vCPUs (Intel Xeon).", "r²SCAN single point with a search for lower states in our DFT code (270 atoms): 137 s on 16 vCPUs (AMD EPYC).", "r²SCAN rough single points on the proposed forms in our DFT code, 4 runs (270 atoms): 96 to 183 s each on 16 vCPUs (AMD EPYC 9755, Intel Xeon 6975P-C).", "r²SCAN relaxation in our DFT code, 9 runs (270 atoms): 11 to 19 s each on one H100.", "relaxations with a learned potential, and not DFT, 2 runs (270 atoms): 16 to 17 s each on one shared H100.", "r²SCAN single point with a search for lower states in our DFT code (270 atoms): 13 s on one H100.", "HSE06 relaxation in our DFT code, 2 runs (270 to 540 atoms): 25 to 29 s each on one H200.", "HSE06 single point with a search for lower states in our DFT code (270 atoms): 588 s on 32 vCPUs (AMD EPYC).", "HSE06 relaxation in our DFT code, 3 runs (270 to 540 atoms): 27 to 43 s each on one H100.", "HSE06 single point with a search for lower states in our DFT code (270 atoms): 40 s on one H100.", "HISS single point with a search for lower states in our DFT code (270 atoms): 59 s on one H100.", "HISS single point with a search for lower states in our DFT code (270 atoms): 559 s on 32 vCPUs (AMD EPYC).", "TASK single point with a search for lower states in our DFT code (270 atoms): 15 s on one H100.", "TASK single point with a search for lower states in our DFT code (270 atoms): 145 s on 16 vCPUs (AMD EPYC)."]}